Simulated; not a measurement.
{"formula": "NaLi5Sn4", "space_group": "R3m", "property": "Seebeck coefficient against doping and temperature", "of": {"carriers": "electrons"}, "method": {"name": "Boltzmann equation at a constant relaxation time, on HSE06's bands with spin–orbit coupling, as our own script fitted them to its levels and r²SCAN's", "program": "The DFT code and BoltzTraP2 26.3.1", "known_error": "In our tests on five undoped semimetals at 300 K, it had the wrong sign in two, and missed the measured coefficients by 8 to 79 μV/K, while it gave another, Fe₂VAl, a false gap of about 1 eV. In later tests with the DFT code on ScAs and WSi₂, whose bands overlap by over 1 eV, it had the right signs, and missed their small coefficients by up to 7 μV/K. Our only test on a doped crystal whose bands overlap by over 0.1 eV in r²SCAN was Cu₃SbSe₄, which is really a semiconductor, and there it missed measured coefficients by up to 370 μV/K. Our checks add no k-points between the lines that a note describes, so a value can occasionally be off by several times what they show, above all where many bands cross near an edge, as in a supercell."}, "notes": ["Each mass is that of one parabolic band with as many electrons and the same conductivity or Seebeck coefficient. Those are of the electrons alone, and count the undoped crystal's own among them.", "The values without an axis are for grains of all orientations side by side.", "While one sign of carrier conducts, the coefficient depends on how the relaxation time changes with energy, and not on its length. The second set of values has scattering in proportion to the density of states, which in doped crystals missed measurements by more, nearly always falling short, and sometimes had the wrong sign. Among undoped semimetals it had the measured sign in CoSi, NbP, NbAs, TaAs and ScAs, but on r²SCAN's bands not in Fe₂VAl.", "Doping only moves the Fermi level in the static crystal's bands, which is crude at 10²¹ per cm³. Phonon drag and polarons are left out, and whether the crystal can be so doped or so heated isn't calculated."], "caution": "Some of these results are doubtful; see the notes after them.", "values": {"net_doping_per_cm3": [1e+18, 1e+19, 1e+20, 1e+21], "seebeck_coefficient_microvolt_per_K": {"300 K": [-9, -9, -9, -7], "600 K": [-16, -16, -16, -14], "900 K": [-20, -20, -20, -19]}, "seebeck_coefficient_with_scattering_by_density_of_states_microvolt_per_K": {"300 K": [-2, -2, -2, -4], "600 K": [-11, -11, -11, -15], "900 K": [-21, -21, -21, -25]}, "seebeck_coefficient_by_axis_microvolt_per_K": {"a": {"300 K": [-11, -11, -11, -12], "600 K": [-21, -21, -21, -22], "900 K": [-28, -28, -28, -29]}, "c": {"300 K": [-5, -5, -5, 6], "600 K": [-3, -3, -2, 12], "900 K": [2, 2, 3, 16]}}, "conductivity_over_relaxation_time_1e18_per_ohm_m_s": {"300 K": [170, 170, 170, 190], "600 K": [170, 170, 170, 190], "900 K": [170, 170, 170, 190]}, "conductivity_over_relaxation_time_by_axis_1e18_per_ohm_m_s": {"a": {"300 K": [190, 190, 190, 220], "600 K": [190, 190, 190, 220], "900 K": [190, 190, 190, 220]}, "c": {"300 K": [140, 140, 140, 140], "600 K": [140, 140, 140, 140], "900 K": [130, 130, 130, 130]}}, "undoped_seebeck_coefficient_microvolt_per_K": {"300 K": -9, "600 K": -16, "900 K": -20}, "undoped_seebeck_coefficient_with_scattering_by_density_of_states_microvolt_per_K": {"300 K": -2, "600 K": -11, "900 K": -21}, "undoped_seebeck_coefficient_by_axis_microvolt_per_K": {"a": {"300 K": -11, "600 K": -21, "900 K": -28}, "c": {"300 K": -5, "600 K": -3, "900 K": 2}}, "undoped_conductivity_over_relaxation_time_1e18_per_ohm_m_s": {"300 K": 170, "600 K": 170, "900 K": 170}, "undoped_conductivity_over_relaxation_time_by_axis_1e18_per_ohm_m_s": {"a": {"300 K": 190, "600 K": 190, "900 K": 190}, "c": {"300 K": 140, "600 K": 140, "900 K": 130}}, "undoped_carriers_of_each_sign_per_cm3": {"300 K": 1.2e+21, "600 K": 1.3e+21, "900 K": 1.3e+21}, "fermi_level_above_the_conduction_band_bottom_eV": {"300 K": [0.49, 0.49, 0.5, 0.59], "600 K": [0.49, 0.49, 0.5, 0.59], "900 K": [0.48, 0.49, 0.49, 0.59]}, "conductivity_mass_in_electron_masses": {"300 K": [0.29, 0.29, 0.29, 0.32], "600 K": [0.3, 0.3, 0.3, 0.33], "900 K": [0.31, 0.31, 0.32, 0.35]}, "seebeck_mass_in_electron_masses": {"300 K": [0.76, 0.76, 0.75, 0.69], "600 K": [0.75, 0.75, 0.75, 0.7], "900 K": [0.74, 0.74, 0.74, 0.7]}, "highest_power_factor_over_relaxation_time_1e10_W_per_m_K2_s": {"300 K": 1.5, "600 K": null, "900 K": 7.0}, "doping_at_that_power_factor_per_cm3": {"300 K": 1e+17, "600 K": null, "900 K": 4e+20}, "seebeck_coefficient_at_that_power_factor_microvolt_per_K": {"300 K": -9, "600 K": null, "900 K": -20}, "overlap_of_these_bands_eV": 1.32}, "structure": {"cell": {"a": 4.955, "c": 31.44}, "sites": [["Na", "3a", 0, 0, 0], ["Li", "3a", 0, 0, 0.1024], ["Li", "3a", 0, 0, 0.3813], ["Li", "3a", 0, 0, 0.4686], ["Li", "3a", 0, 0, 0.5752], ["Li", "3a", 0, 0, 0.6584], ["Sn", "3a", 0, 0, 0.2018], ["Sn", "3a", 0, 0, 0.2908], ["Sn", "3a", 0, 0, 0.7462], ["Sn", "3a", 0, 0, 0.8378]], "relaxed_in": "r²SCAN", "starting_structure": "a calculated one from the Materials Project"}, "ground_state": {"method": "r²SCAN", "program": "dft", "energy_above_hull_meV_per_atom": 98, "magnetic_order": "none"}, "notes_on_the_results": {"notes": ["The bands are r²SCAN's, corrected by a fit to HSE06's own levels at 41 k-points. Near the edges the fit misses a point that is left out of it by about 5 meV, on average.", "The bands have an overlap of 1.32 eV. A narrow gap or an overlap can change much with the method, and these results with it. HSE06 was made self-consistent on a thin k-mesh, which can widen a narrow gap by about 0.05 eV.", "Within 0.3 eV of their bottom, the conduction bands have minima at the zone-boundary point k = (0, 0.5, 1) (3 valleys). Here k is in the reciprocal axes of the conventional cell. Valleys with a barrier of under 15 meV between them count as one. Where two bands cross, the interpolation can make the crossing look like a valley.", "The sums count the calculated bands' states within 1.2 eV of the band edges, with BoltzTraP2's limit on the Fermi function's argument (fd._FD_XMAX) set to 60. For the second set, our script finds the mean squared velocity at each energy in bins of 0.005 meV, on up to eight randomly shifted k-meshes.", "BoltzTraP2 interpolated the bands from 3,722 k-points that symmetry leaves distinct, and misses further points in and around the overlap by about 1 meV. The crystal's lattice planes lie up to 10.5 Å apart, so each k-point near a band edge was put on a line of 16 across the zone, at right angles to those planes. As a check, the sums were repeated with lines of half as many, and with a Fourier series that is smoother from one line to the next, and on a coarser mesh of the interpolated bands, each time with other random shifts. That changes the given tables of Seebeck coefficients and conductivities by 2% or less, with a coefficient's size taken as at least 86 μV/K and at most 500. Any that it changes by over 5%, or doesn't give, is null, as is an axis's coefficient wherever its conductivity is. So is any mass or power factor that rests on one, or itself changes by over 10%, or whose best doping isn't settled.", "If the real crystal has a gap, even HSE06 may leave it too narrow or closed, since the structure was relaxed without one, which can move the bonds that set it.", "The undoped crystal's own electrons and holes change the coefficient by 10 μV/K or more up to 10²¹ per cm³ at 300 K, up to 10²¹ at 600 K and up to 10²¹ at 900 K, and the second set's often at heavier doping and lower temperature too. Those values hang on the overlap, and on giving electrons and holes the same relaxation time.", "The undoped values hang on the overlap, and the coefficient above all on the assumption that electrons and holes have the same relaxation time.", "The highest power factor is sought among the dopings of 10¹⁷ to 10²¹ per cm³ that give the coefficient the carriers' own sign, and leave the Fermi level within 0.5 eV of the overlap. At 300 K it is still rising at one of those limits. At 300 and 900 K its coefficient is under 100 μV/K in size, so the carriers' own conduction of heat would leave a poor thermoelectric."]}, "run_times": {"this_property": ["r²SCAN+SOC single point with band energies, 10 runs (10 atoms, 338 k-points): from 16 s (bands at 41 k-points) to 69 s (bands at 136 k-points) on 16 vCPUs, summing to 6.9 min.", "Gaussian-process model of a hybrid's correction to the bands, 3 runs: 1 to 2 s each on 4 vCPUs (AMD EPYC), summing to 5 s.", "HSE06+SOC single point with band energies, 2 runs (10 atoms, 25 k-points, light settings): 4.7 min (bands at 16 k-points) and 5.5 min (bands at 20 k-points) on 16 vCPUs (Intel Xeon).", "r²SCAN+SOC single point with band energies, 18 runs (10 atoms, 338 k-points): from 63 s (bands at 165 k-points) to 4.6 min (bands at 166 k-points) on 16 vCPUs (Intel Xeon), summing to 43 min.", "BoltzTraP2, band interpolation and Boltzmann transport, 2 runs (10 atoms, 20 bands, 3,722 irreducible k-points): 3.0 min each on 16 vCPUs (AMD EPYC).", "BoltzTraP2, band interpolation and Boltzmann transport, 2 runs (10 atoms, 20 bands): 1.8 min (3,722 irreducible k-points) and 3.2 min (2,452 irreducible k-points) on 4 vCPUs (AMD EPYC).", "BoltzTraP2, band interpolation and search for valleys (10 atoms, 20 bands, 746 irreducible k-points): 17 s on 4 vCPUs (Intel Xeon).", "Together these used 18 vCPU-hours."]}}